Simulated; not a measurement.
{"property": "core-level binding energies and their shifts (XPS)", "surface": "bare Cu(100)", "species": "HCl (hydrogen chloride), after a reaction on the surface. It is split into Cl (bonded to the surface's Cu) and H (bonded to the surface's Cu). Within the adsorbate 1 Cl–H bond opened.", "structure_from": "r²SCAN+rVV10 in our DFT code relaxed it, after a search with a learned potential. That search was for the whole adsorbate and met this product on the way, so other products may lie lower, and the barrier to it wasn't calculated. In that functional it lies at -1.88 eV from the clean slab and the free adsorbate.", "series": ["Core levels of the products of the adsorption of the hydrides of Si, P, S and Cl on bare Cu(100), changing the element", "Core levels of the products of the adsorption of the hydrogen halides on bare Cu(100), changing the halogen", "Core levels of the products of the adsorption of chlorinating gases on bare Cu(100), changing the gas", "Core levels of the products of the adsorption of HCl on bare Cu, changing the face"], "slab": "The slab was cut from the bulk crystal, with 4 atomic layers. The lowest 2 are held at the bulk's places. Here its cell has 64 Cu, Cl and H in all, on 1.01 nm², which makes 0.99 of the added species per nm².", "definition": "A binding energy is the energy that takes one electron out of that atom's core shell, with the other electrons relaxed and the nuclei held, as in the main line of an X-ray photoelectron spectrum (XPS). It counts from the Fermi level. For a shift from a gas, the clean face's work function is added. A shift is this line less the other, so that a positive one is a higher binding energy. Its initial-state part is the change in the depth of the shell's Kohn–Sham level without a hole, and its final-state part is the rest, which is negative where the hole is better screened. Satellites, multiplets and vibrations are left out.", "method": "Plane-wave PAW DFT in VASP 6.6.1, in r²SCAN, RPBE and PBEsol, all on that one structure, with a cutoff of 450 eV, real-space projectors, Gaussian smearing of 0.15 eV, a shifted 4×4 mesh, and the Coulomb kernel cut off across the vacuum. The PAW files are Cu, Cl_GW and H. Each energy is the difference of two self-consistent total energies, with and without the hole (ΔSCF). The hole is spherical and has no spin, and the rest of the core is frozen. The runs have no spin. The electron goes to the Fermi level. Our own classical correction, for a charge and its mirror image with the calculated dipole, takes out the repulsion of the hole's periodic images. Charges are Bader's, from critic2, and count the hole's own. They're only a rough guide to a shift, since a hole makes its atom's basin swell, and the border between two atoms of one element moves easily. So a species' gain of Bader electrons overstates what the hole draws from the slab, most of all where its atom is bonded to the surface. A bond here is a distance within about 0.4 Å of the sum of two covalent radii.", "scale": "The calculation gives only differences, so each functional is made to match one measured line of each element, which no shift depends on: Cl 2p3/2 at 207.39 eV in HCl gas (as given by Beach, 1985); Cu 2p3/2 at 932.7 eV from the Fermi level in copper (as given by the X-Ray Data Booklet).", "known_errors": "Our lab check was on faces of metals, clean and with atoms or small molecules. r²SCAN missed 19 measured shifts of the substrate's own top atoms by 0.07 eV on average, or 20% of their mean size (RPBE by 0.06 eV and PBEsol by 0.06 eV), and by 0.1 at most, and had the right sign in 15 of the 15 of 0.2 eV or more. It missed 34 binding energies by 0.20 eV on average, or 0.05% (RPBE by 0.26 eV and PBEsol by 0.27 eV), and by 0.7 at most. In a change of those from one species or surface to another it missed by 0.29 eV, or 23% of the changes' mean size. That met our own marks. On the molecules by which we chose the PAW files, r²SCAN's shifts differed on average from those of all-electron PySCF, whose whole core relaxes, by 0.09 eV for Cl (3%; 7 molecules; 0.03 eV in the final-state part alone) and 0.09 eV for Cu (16%; 3 molecules; 0.10 eV in the final-state part alone). In tests on Al, Cu or Ru, a line moved by 0.02 eV on average and 0.07 at most with the holes twice as far apart, at the same coverage (6 holes, in PBEsol); by 0.01 eV on average and 0.02 at most with a finer k-mesh (6 holes, in PBEsol); by 0.04 eV on average and 0.14 at most with a cutoff of 600 eV and exact projectors (6 holes, in r²SCAN). At the top of a tall species the holes' distance moved one by 0.11 eV. No thicker slab of a metal was tested. No shift of a surface species from a free molecule was checked against measurements, and such a one also has the error of the face's vacuum level. The lines are for this coverage, and include the field of the species in the other cells. In three PBEsol tests outside metals, a quarter of the coverage moved a line by 0.14 to 0.37 eV, or 14 to 27% of the species' change to the vacuum level. A line also depends on its structure: bonds 0.02 Å shorter moved one molecule's Hf 4f by 0.22 eV.", "substrate": {"about": "Its own lines are of a hole in a supercell of 64 atoms of the bulk crystal, at the slab's calculated lattice. The scales' crystals have lattices of their own, so even a pure metal's line can differ a little from the one that sets its scale.", "binding_energy_eV": {"Cu 2p3/2": {"r²SCAN": 932.8, "RPBE": 932.81, "PBEsol": 932.81}}, "clean_face's_work_function_eV": {"r²SCAN": 4.59, "RPBE": 4.37, "PBEsol": 4.68}, "work_function_with_the_species_in_r²SCAN_eV": 4.67}, "lines": [{"line": "Cl 2p3/2", "atom": "Cl1", "which_is": "Cl, bonded to 4 Cu of the surface", "atoms_like_it_with_itself": 1, "bond_lengths_ang": {"surface Cu": [2.45, 2.45, 2.45, 2.45]}, "height_over_the_clean_face's_outermost_heavy_atom_ang": 1.7, "binding_energy_eV": {"r²SCAN": 198.68, "RPBE": 198.73, "PBEsol": 198.74}, "shifts": [{"from": "free HCl's Cl bonded to H", "eV": {"r²SCAN": -4.12, "RPBE": -4.28, "PBEsol": -3.97}, "initial-state_part_in_r²SCAN_eV": 0.29, "final-state_part_in_r²SCAN_eV": -4.41}], "in_r²SCAN": {"bader_charge_without_and_with_the_hole_e": [-0.57, -0.06], "species'_gain_of_bader_electrons_with_the_hole": 0.48, "correction_for_the_hole's_images_already_included_eV": -0.01}}, {"line": "Cu 2p3/2", "atom": "Cu2", "which_is": "surface Cu bonded to H and 8 Cu, and to Cl of the species", "atoms_like_it_with_itself": 1, "bond_lengths_ang": {"H": [1.84], "Cu": "2.47 to 2.60", "species Cl": [2.45]}, "height_over_the_clean_face's_outermost_heavy_atom_ang": 0.1, "binding_energy_eV": {"r²SCAN": 932.68, "RPBE": 932.68, "PBEsol": 932.69}, "shifts": [{"from": "the substrate's own line", "eV": {"r²SCAN": -0.12, "RPBE": -0.13, "PBEsol": -0.12}, "initial-state_part_in_r²SCAN_eV": -0.39, "final-state_part_in_r²SCAN_eV": 0.27}], "in_r²SCAN": {"bader_charge_without_and_with_the_hole_e": [0.2, 0.7], "correction_for_the_hole's_images_already_included_eV": 0.0}}, {"line": "Cu 2p3/2", "atom": "Cu3", "which_is": "surface Cu bonded to H and 8 Cu", "atoms_like_it_with_itself": 3, "bond_lengths_ang": {"H": [1.9], "Cu": "2.47 to 2.54"}, "height_over_the_clean_face's_outermost_heavy_atom_ang": 0.0, "binding_energy_eV": {"r²SCAN": 932.6, "RPBE": 932.61, "PBEsol": 932.6}, "shifts": [{"from": "the substrate's own line", "eV": {"r²SCAN": -0.21, "RPBE": -0.2, "PBEsol": -0.21}, "initial-state_part_in_r²SCAN_eV": -0.44, "final-state_part_in_r²SCAN_eV": 0.23}], "in_r²SCAN": {"bader_charge_without_and_with_the_hole_e": [0.06, 0.52], "correction_for_the_hole's_images_already_included_eV": 0.0}}, {"line": "Cu 2p3/2", "atom": "Cu4", "which_is": "surface Cu bonded to 8 Cu, and to Cl of the species", "atoms_like_it_with_itself": 3, "bond_lengths_ang": {"Cu": "2.47 to 2.59", "species Cl": [2.45]}, "height_over_the_clean_face's_outermost_heavy_atom_ang": 0.1, "binding_energy_eV": {"r²SCAN": 932.49, "RPBE": 932.49, "PBEsol": 932.49}, "shifts": [{"from": "the substrate's own line", "eV": {"r²SCAN": -0.31, "RPBE": -0.32, "PBEsol": -0.32}, "initial-state_part_in_r²SCAN_eV": -0.59, "final-state_part_in_r²SCAN_eV": 0.28}], "in_r²SCAN": {"bader_charge_without_and_with_the_hole_e": [0.12, 0.6], "correction_for_the_hole's_images_already_included_eV": 0.0}}], "agreement_of_the_functionals": {"shifts_whose_sign_they_agree_on": 4, "shifts_whose_sign_they_disagree_on": 0, "their_mean_span": "0.08 eV, or 7% of the shifts' mean size"}, "clean_face's_top_atoms'_binding_energies_in_r²SCAN_eV": ["Cu bonded to 8 Cu, 0.0 Å deep: 932.43", "Cu bonded to 12 Cu, 1.7 Å deep: 932.76"], "structure": {"about": "In Å, with z along the outward normal. The atoms with lines are numbered, and the rest of the species and the slab's nearest atoms follow.", "cell_ang": [[10.07, 0.0, 0.0], [0.0, 10.07, 0.0], [0.0, 0.0, 18.0]], "atoms": ["Cl1 0.00 0.00 0.00", "Cu2 1.31 1.30 -1.61", "Cu3 1.29 3.78 -1.67", "Cu4 -1.29 1.29 -1.64", "H 2.54 2.53 -0.99", "Cu 1.29 -1.29 -1.64", "Cu -1.29 -1.30 -1.63", "Cu -2.50 2.50 -3.42", "Cu 3.78 1.29 -1.67", "Cu 3.77 3.77 -1.65", "Cu 0.02 5.02 -3.42", "Cu 2.53 5.04 -3.44", "Cu 1.26 6.27 -1.71", "Cu -1.25 3.79 -1.70", "Cu 0.00 2.50 -3.42", "Cu -2.50 0.00 -3.42", "Cu -3.79 1.26 -1.71", "Cu 2.51 2.51 -3.47", "Cu 2.51 0.00 -3.42", "Cu 0.01 0.01 -3.43", "Cu -3.77 3.77 -1.69", "Cu 3.77 6.30 -1.69", "Cu 1.26 3.78 -5.22", "Cu -1.26 6.27 -1.70", "Cu 3.79 -1.25 -1.70", "Cu 6.28 -1.26 -1.70", "Cu -1.26 1.26 -5.22"]}, "run_times": ["the ground state of a slab in VASP, in PBEsol and then RPBE and then r²SCAN (66 atoms): 1,794 s on 16 vCPUs (AMD EPYC).", "a core hole of a slab in VASP, in PBEsol and then RPBE and then r²SCAN, 4 runs (66 atoms): 1,283 to 1,998 s each on 16 vCPUs (AMD EPYC, Intel Xeon)."]}